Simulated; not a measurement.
{"material": "amorphous Al₀.₆Ga₀.₄O₁.₅ on monolayer MoS₂", "family": "amorphous insulators on monolayer channels", "design": {"channel": "MoS2", "host": "Al", "guest": "Ga", "share": 0.4, "nitrogen": 0}, "what": "one cell of amorphous Al₀.₆Ga₀.₄O₁.₅", "formula": "Al30Ga20O75", "method": "Quenched from the melt with the learned potential PET-MAD, which also gave the vibrations, and relaxed with its cell in r²SCAN (our DFT code). The gap with vibrations is from one snapshot, so its difference from the gap at rest is noisy. A gap is at Γ. It passes over one filled level for every 20 anions, and up to as many empty ones that are spread over fewer than ten atoms. The optical permittivity is from r²SCAN in VASP.", "check_against_measurements": {"summary": "This method failed its check, against 20 barriers for holes by photoemission on MoS₂ and WS₂ of one or more layers. A change of insulator was 1.31 eV off (root mean square), where 0.5 was allowed and predicting no change gives 1.28. The values were 1.0 eV off, and the worst, one each of TiO₂ and ZnO, 2.5 eV. Three changes of channel on silica were 0.95 eV off, against 0.57. Six conduction edges by internal photoemission were from 0.4 eV too low to 1.4 eV too high. These figures are from before hydrogen was tethered to the anions in the melt. The channel's gap, which the barrier for electrons subtracts, is unchecked, as are the density, the permittivity and the bonds.", "properties": {}}, "caveats": ["By our own rule, a cell is partly crystallised if its cations' strongest Bragg peak is over half a perfect crystal's. Glassy ones have 0.15 to 0.4 of it, and some lie between.", "The hybrid's gaps of these glasses can miss those of real films by about 2 eV either way. Silica's is 9.9 eV against a measured 8.9 (Afanas'ev and Stesmans, 2000)."], "quench_ps": 14.4, "partly_crystallised": false, "density_g_cm3": 3.704, "optical_permittivity_zz": 2.898, "gap_ev": {"r2scan": 3.49, "hse06": 4.629, "dielectric_dependent_pbe0": 6.339, "dielectric_dependent_pbe0_with_vibrations": 6.043}, "cations": {"Al": {"anions_around": 4.267, "median_bond_angstrom": 1.787}, "Ga": {"anions_around": 4.5, "median_bond_angstrom": 1.886}}, "largest_force_left_ev_angstrom": 0.017, "structure_from_learned_potential": {"lattice_angstrom": [[11.533, 0.0, 0.0], [0.0, 11.533, 0.0], [0.0, 0.0, 11.533]], "sites_fractional": [["Ga", 0.38, 0.8702, 0.9499], ["O", 0.8302, 0.2928, 0.6086], ["O", 0.2674, 0.4122, 0.422], ["O", 0.0451, 0.822, 0.0547], ["O", 0.2664, 0.5577, 0.2157], ["O", 0.3762, 0.1673, 0.5022], ["O", 0.6707, 0.8288, 0.2118], ["Ga", 0.8479, 0.593, 0.343], ["O", 0.7336, 0.5842, 0.8272], ["O", 0.6497, 0.6727, 0.0404], ["O", 0.6339, 0.101, 0.9035], ["O", 0.3871, 0.2768, 0.7275], ["O", 0.3, 0.6471, 0.4253], ["O", 0.4011, 0.3022, 0.9835], ["Al", 0.7628, 0.6076, 0.9716], ["O", 0.8816, 0.7004, 0.9686], ["Al", 0.0124, 0.8176, 0.3216], ["Al", 0.1389, 0.18, 0.2117], ["Ga", 0.1411, 0.417, 0.5268], ["Ga", 0.3543, 0.9297, 0.6129], ["O", 0.7452, 0.0607, 0.26], ["Ga", 0.7704, 0.0026, 0.8455], ["Ga", 0.505, 0.4105, 0.0659], ["Al", 0.6307, 0.4334, 0.3312], ["Ga", 0.5358, 0.1816, 0.4614], ["Ga", 0.6146, 0.8786, 0.5433], ["Al", 0.1612, 0.7825, 0.9605], ["O", 0.5663, 0.3063, 0.5764], ["O", 0.6739, 0.488, 0.6521], ["Al", 0.9858, 0.4557, 0.9806], ["Al", 0.386, 0.7811, 0.4236], ["Al", 0.8938, 0.0901, 0.3003], ["O", 0.2214, 0.9128, 0.9132], ["O", 0.0164, 0.3522, 0.4384], ["Ga", 0.5958, 0.7158, 0.2943], ["Ga", 0.6588, 0.4422, 0.8225], ["Al", 0.9368, 0.7578, 0.8334], ["O", 0.872, 0.1424, 0.4433], ["O", 0.3481, 0.93, 0.4437], ["O", 0.0685, 0.5484, 0.3555], ["Ga", 0.2867, 0.1859, 0.634], ["O", 0.4315, 0.552, 0.0212], ["Al", 0.3457, 0.0712, 0.3807], ["O", 0.2241, 0.4174, 0.8374], ["Ga", 0.6171, 0.1584, 0.2315], ["O", 0.616, 0.2709, 0.3456], ["Al", 0.8805, 0.296, 0.4657], ["O", 0.5197, 0.9073, 0.0324], ["O", 0.2382, 0.1472, 0.0919], ["O", 0.8399, 0.1326, 0.9235], ["Ga", 0.3688, 0.6503, 0.1348], ["Al", 0.9743, 0.6886, 0.0971], ["O", 0.7811, 0.8901, 0.5285], ["Al", 0.5197, 0.0538, 0.986], ["Al", 0.2167, 0.0697, 0.9485], ["O", 0.883, 0.4479, 0.2495], ["O", 0.5009, 0.4867, 0.3783], ["O", 0.4007, 0.335, 0.1936], ["O", 0.4981, 0.4874, 0.8021], ["Al", 0.7082, 0.2296, 0.9536], ["O", 0.8135, 0.9202, 0.0633], ["O", 0.6204, 0.3677, 0.9626], ["Al", 0.572, 0.8182, 0.7671], ["Al", 0.848, 0.22, 0.7428], ["O", 0.0848, 0.7074, 0.8474], ["O", 0.9898, 0.1701, 0.2263], ["O", 0.6377, 0.7434, 0.6536], ["O", 0.9244, 0.9389, 0.2795], ["Al", 0.4209, 0.6047, 0.8721], ["Al", 0.0268, 0.4163, 0.2932], ["O", 0.8309, 0.6414, 0.4988], ["O", 0.4858, 0.0954, 0.3236], ["O", 0.4655, 0.7558, 0.8569], ["O", 0.3421, 0.771, 0.5907], ["O", 0.1472, 0.7742, 0.2731], ["Ga", 0.7756, 0.3886, 0.1354], ["O", 0.9172, 0.9086, 0.8557], ["O", 0.2968, 0.7434, 0.0255], ["Al", 0.9819, 0.1844, 0.9438], ["O", 0.6799, 0.8698, 0.8636], ["Ga", 0.7819, 0.0511, 0.5452], ["O", 0.1395, 0.3383, 0.2245], ["O", 0.0172, 0.46, 0.8258], ["Ga", 0.4677, 0.4005, 0.667], ["O", 0.8325, 0.4784, 0.0159], ["O", 0.378, 0.0463, 0.9364], ["O", 0.006, 0.3117, 0.0143], ["Ga", 0.143, 0.5576, 0.793], ["O", 0.5145, 0.1448, 0.1068], ["Al", 0.7028, 0.3708, 0.5692], ["O", 0.7471, 0.3045, 0.8164], ["O", 0.0515, 0.5649, 0.0643], ["Al", 0.8883, 0.7758, 0.5469], ["O", 0.4392, 0.7269, 0.2547], ["O", 0.8834, 0.7245, 0.6952], ["Al", 0.3762, 0.2117, 0.1046], ["O", 0.5426, 0.7872, 0.4343], ["O", 0.7634, 0.3984, 0.432], ["O", 0.2205, 0.1176, 0.319], ["O", 0.2642, 0.0371, 0.6766], ["O", 0.2029, 0.2004, 0.8601], ["O", 0.5101, 0.9215, 0.6685], ["O", 0.7394, 0.2368, 0.109], ["O", 0.6905, 0.5903, 0.3153], ["Al", 0.2934, 0.6344, 0.6331], ["Al", 0.1088, 0.3194, 0.7881], ["O", 0.9901, 0.2243, 0.7916], ["Al", 0.9568, 0.9391, 0.001], ["Al", 0.3784, 0.5148, 0.4458], ["O", 0.393, 0.5207, 0.5951], ["Al", 0.1831, 0.6387, 0.3197], ["O", 0.9161, 0.7091, 0.242], ["O", 0.6273, 0.0541, 0.5124], ["O", 0.6257, 0.433, 0.1766], ["Ga", 0.7482, 0.6296, 0.6644], ["O", 0.8028, 0.0776, 0.7014], ["O", 0.157, 0.5524, 0.6218], ["Ga", 0.6609, 0.8278, 0.0333], ["Ga", 0.2782, 0.4037, 0.2586], ["Al", 0.7855, 0.921, 0.2132], ["O", 0.0064, 0.8131, 0.4695], ["O", 0.1613, 0.2979, 0.6364], ["Al", 0.3192, 0.303, 0.8617], ["O", 0.0553, 0.0578, 0.9891], ["O", 0.2933, 0.6289, 0.7884]]}, "structure_after_r2scan": {"lattice_angstrom": [[11.674, 0.384, 0.021], [0.384, 11.265, 0.234], [0.021, 0.234, 11.622]], "sites_fractional": [["Ga", 0.3774, 0.8718, 0.953], ["O", 0.839, 0.2873, 0.6076], ["O", 0.275, 0.4048, 0.4372], ["O", 0.0405, 0.8215, 0.049], ["O", 0.2769, 0.5455, 0.2294], ["O", 0.378, 0.1664, 0.5163], ["O", 0.6684, 0.8425, 0.214], ["Ga", 0.8277, 0.5968, 0.3327], ["O", 0.7284, 0.5869, 0.8287], ["O", 0.6638, 0.6778, 0.0465], ["O", 0.6204, 0.1088, 0.9268], ["O", 0.3832, 0.2706, 0.7339], ["O", 0.301, 0.652, 0.4257], ["O", 0.4093, 0.269, 0.9893], ["Al", 0.7691, 0.6101, 0.9675], ["O", 0.8878, 0.6957, 0.9584], ["Al", 0.0063, 0.8116, 0.3142], ["Al", 0.0999, 0.233, 0.1468], ["Ga", 0.1353, 0.4365, 0.525], ["Ga", 0.337, 0.9352, 0.6074], ["O", 0.7456, 0.0759, 0.2424], ["Ga", 0.7781, 0.9858, 0.8229], ["Ga", 0.5058, 0.3928, 0.0635], ["Al", 0.6275, 0.4158, 0.3305], ["Ga", 0.5373, 0.1798, 0.4954], ["Ga", 0.6067, 0.8868, 0.5344], ["Al", 0.1616, 0.7823, 0.9616], ["O", 0.571, 0.3086, 0.5918], ["O", 0.6826, 0.4948, 0.6491], ["Al", 0.0, 0.4634, 0.9868], ["Al", 0.3782, 0.7878, 0.4246], ["Al", 0.8916, 0.0962, 0.289], ["O", 0.2116, 0.9178, 0.9159], ["O", 0.0153, 0.3494, 0.4451], ["Ga", 0.5858, 0.7282, 0.2886], ["Ga", 0.6582, 0.4456, 0.8189], ["Al", 0.9456, 0.7487, 0.8243], ["O", 0.8715, 0.1366, 0.4338], ["O", 0.3215, 0.94, 0.4353], ["O", 0.0865, 0.5436, 0.381], ["Ga", 0.2766, 0.1939, 0.6427], ["O", 0.4416, 0.5484, 0.0221], ["Al", 0.3624, 0.082, 0.3879], ["O", 0.2258, 0.4119, 0.8537], ["Ga", 0.5928, 0.1289, 0.2654], ["O", 0.5931, 0.2552, 0.3614], ["Al", 0.8836, 0.29, 0.4647], ["O", 0.5163, 0.9064, 0.0292], ["O", 0.2226, 0.1561, 0.0866], ["O", 0.8328, 0.1174, 0.8909], ["Ga", 0.3699, 0.638, 0.1405], ["Al", 0.9723, 0.6907, 0.0937], ["O", 0.7783, 0.8818, 0.5068], ["Al", 0.5031, 0.0652, 0.9992], ["Al", 0.2032, 0.0719, 0.9538], ["O", 0.8889, 0.4535, 0.2546], ["O", 0.4991, 0.481, 0.3723], ["O", 0.4072, 0.3467, 0.1812], ["O", 0.5001, 0.4868, 0.8021], ["Al", 0.7075, 0.2253, 0.9396], ["O", 0.8105, 0.9194, 0.0547], ["O", 0.6281, 0.3679, 0.9661], ["Al", 0.5632, 0.829, 0.7617], ["Al", 0.8512, 0.2088, 0.7435], ["O", 0.0938, 0.7088, 0.8476], ["O", 0.9858, 0.1879, 0.2297], ["O", 0.6398, 0.7572, 0.6513], ["O", 0.9229, 0.9428, 0.2659], ["Al", 0.4234, 0.6078, 0.8752], ["Al", 0.0301, 0.4255, 0.3081], ["O", 0.8319, 0.634, 0.4873], ["O", 0.5096, 0.0477, 0.3716], ["O", 0.4651, 0.7598, 0.8544], ["O", 0.337, 0.7748, 0.5865], ["O", 0.1387, 0.7674, 0.2618], ["Ga", 0.7953, 0.3817, 0.1326], ["O", 0.923, 0.901, 0.8481], ["O", 0.2987, 0.7374, 0.0235], ["Al", 0.9453, 0.1999, 0.9612], ["O", 0.674, 0.8754, 0.8527], ["Ga", 0.7934, 0.0394, 0.5374], ["O", 0.1386, 0.3544, 0.2272], ["O", 0.0233, 0.4725, 0.8343], ["Ga", 0.4627, 0.3955, 0.6787], ["O", 0.8479, 0.4809, 0.0184], ["O", 0.3658, 0.0438, 0.9441], ["O", 0.0328, 0.31, 0.0235], ["Ga", 0.155, 0.5576, 0.797], ["O", 0.498, 0.12, 0.1402], ["Al", 0.7059, 0.3688, 0.5755], ["O", 0.7307, 0.2964, 0.7972], ["O", 0.06, 0.5653, 0.0722], ["Al", 0.889, 0.7641, 0.5348], ["O", 0.4329, 0.7321, 0.2479], ["O", 0.8861, 0.7181, 0.6882], ["Al", 0.3612, 0.2048, 0.1359], ["O", 0.533, 0.7927, 0.4319], ["O", 0.7528, 0.3826, 0.4295], ["O", 0.3077, 0.1869, 0.2854], ["O", 0.2388, 0.0428, 0.6658], ["O", 0.1995, 0.196, 0.853], ["O", 0.4903, 0.9277, 0.6579], ["O", 0.8183, 0.2457, 0.0484], ["O", 0.6767, 0.5883, 0.3028], ["Al", 0.2944, 0.6367, 0.6331], ["Al", 0.104, 0.3237, 0.7973], ["O", 0.9755, 0.2487, 0.8128], ["Al", 0.9508, 0.9433, 0.9906], ["Al", 0.3803, 0.5112, 0.4453], ["O", 0.3962, 0.5201, 0.5936], ["Al", 0.1905, 0.6348, 0.3214], ["O", 0.9104, 0.7101, 0.2367], ["O", 0.6376, 0.0562, 0.5485], ["O", 0.6477, 0.3889, 0.1823], ["Ga", 0.749, 0.6338, 0.6672], ["O", 0.8267, 0.0646, 0.6868], ["O", 0.1607, 0.5635, 0.6279], ["Ga", 0.6616, 0.8363, 0.0303], ["Ga", 0.2871, 0.3725, 0.2803], ["Al", 0.7849, 0.9261, 0.2039], ["O", 0.0051, 0.8066, 0.4613], ["O", 0.153, 0.3141, 0.6448], ["Al", 0.3193, 0.2853, 0.872], ["O", 0.036, 0.0684, 0.9964], ["O", 0.3004, 0.6273, 0.7871]]}, "run_times": ["r²SCAN and HSE06 on the channel in our DFT code, 2 runs (3 to 12 atoms): 8 to 30 s each on 16 vCPUs (AMD EPYC, Intel Xeon).", "melt, quench and vibrations of the glass with PET-MAD, 6 runs (125 atoms): 2,132 to 4,314 s each on 4 vCPUs (AMD EPYC).", "r²SCAN relaxation of the glass in our DFT code, 6 runs (125 atoms): 94 to 353 s each on 16 vCPUs (AMD EPYC, Intel Xeon).", "levels of the glass in our DFT code, once with HSE06 and twice with dielectric-dependent PBE0, 6 runs (125 atoms): 272 to 484 s each on 16 vCPUs (AMD EPYC, Intel Xeon).", "melt and quench of the film with PET-MAD, 16 runs (147 atoms): 997 to 3,388 s each on 4 vCPUs (AMD EPYC, Intel Xeon).", "relaxation of the sheet on the film with PET-MAD and D3, 16 runs (183 atoms): 475 to 765 s each on 4 vCPUs (AMD EPYC).", "r²SCAN+rVV10 relaxation of the stack in our DFT code, 16 runs (183 atoms): 52 to 253 s each on 16 vCPUs (AMD EPYC, Intel Xeon)."]}